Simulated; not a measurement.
{"step": "HCOOH* → CHOH* + O*", "covered_by": "(Cp)*, 3 in the cell, or 1.6 a nm²", "abbreviations": {"Cp": "cyclopentadienyl, C5H5"}, "face": "Ir(211)", "about": "Part of a network of reactions for the thermal atomic layer deposition of Ir on itself. The slab was cut from the crystal at rev-vdW-DF2's lattice (a = 3.859 Å), and is 8.5 Å thick, with its lowest 50% of atoms held. It has (111) terraces three atoms wide, between (100) steps. In rev-vdW-DF2's tests of this slab with Cl, CO and an adatom, a finer k-mesh than the energies' moved an energy of adsorption by up to 0.008 eV (0.4%), a wider cell (where the site was the same) by 0.009 eV (0.5%), and more held layers by 0.02 eV (1.2%), where the percentages are of those energies' mean size.", "method": "Plane-wave PAW DFT in our DFT code. rev-vdW-DF2 made the structures and vibrations, from starts that learned potentials proposed, and r²SCAN+rVV10, optB88-vdW and RPBE are single points on those structures. optB88-vdW is close kin to rev-vdW-DF2, so their agreement shows little. RPBE has no dispersion, so it binds large fragments too weakly, to the slab and to each other. A star marks what is adsorbed. Energies are electronic, with no zero-point energy unless they say so. PET-MAD ran with D3 dispersion. The slab is Ir120, with its lowest 60 atoms held, in a cell of 1.82 nm² by 25 Å, with a dipole correction. Its k-mesh is 2×2 shifted for structures and 2×2 shifted for energies, which are extrapolated from a Gaussian smearing of 0.2 eV. Each energy had a search for lower electronic states. rev-vdW-DF2's also tested for a magnet, and the other methods have spin only where it found one. In a bond or a structure the slab's atoms are marked (s) and the layer's (l), and z is from the slab's highest atom under the layer alone. Atoms count as bonded within 1.22 times the sum of their covalent radii plus 0.1 Å, and hollows of different stacking aren't told apart. Wavenumbers are with the slab held still, so by the reduced mass the stretch of a bond to one of its atoms is too low, by up to about half where that atom is much the lighter. The layer is held still too, so the stretch of a heavy atom's bond to one of its light atoms can be several times too low. The layer's copies are spectators, and whatever the equation names is added to them. Every structure has that same count, which stay whole on the slab but are arranged anew, and its energy is taken against the layer alone, as its own search arranged it, which needn't be the lowest way. What is added can squeeze the spectators into the rest of a small cell, which can cost more than on a wide face at this coverage. Only a metal atom that is added, bare or in a complex, may bond to spectators, and not if one of its ligands is their like. Any other bond to one counts as another species, and so as another step. Whether such a layer would form, or last at a process's temperature, isn't tested here. Each reactant and product is at its lowest found, in a cell of its own with the whole layer.", "the_layer_alone_in_rev-vdW-DF2": {"copies_by_their_bonds": {"C to 1 Ir (×5)": 3}}, "search": "The learned potential PET-MAD began 18 scans and 40 guesses with the bonds half made, tried tops in 64 further arrangements of the spectators, and refined the lowest. DFT tried 3 of its lowest paths, and a lower one may exist. Moves between sites, of the spectators too, are taken to be faster than the step.", "known_errors": ["Against 15 barriers of small molecules on Ru, Rh, Ir and NiAl, derived from measurements (three are those of functionals that match molecular beams, one of them RPBE), the mean absolute error was 0.41 eV (46% of the mean size) in rev-vdW-DF2, 0.50 (55%) in r²SCAN+rVV10, 0.35 (39%) in optB88-vdW and 0.16 (18%) in RPBE. On average rev-vdW-DF2 put the 7 from the gas 0.56 eV (77%) too low, the 5 splittings on the surface 0.29 eV (31%) too low and the 3 recombinations 0.28 eV (22%) too high. In rev-vdW-DF2, 29 differences between them of over 0.2 eV (0.87 on average) were 58% off, and 86% had the right sign. So rev-vdW-DF2 missed our pass mark (0.2 eV and 25%, with differences under 50% off and 85% right in sign). RPBE met it. Trends between faces are barely tested. No measured case had a halogen, a precursor or a large ligand, or was on Mo or a silicide.", "That check is of clean faces. Among spectators only two values were checked, water's binding among O on Ru and CO's barrier to burning among O on Rh (with 0.44 of a layer, against the measured 0.5), and the mean absolute error was 0.18 eV (20% of the mean size) in rev-vdW-DF2, 0.33 (37%) in r²SCAN+rVV10, 0.18 (21%) in optB88-vdW and 0.27 (30%) in RPBE. These are too few for a pass.", "A lower arrangement may exist. A fragment that is no step's reactant has seldom had such a start.", "Of 161 random states and tops on covered faces, a search twice as long from another seed found one lower by over 0.1 eV for 29 (18%), by 1.12 eV at most, and only a higher one for 25. It found one for 1 of the 2 that had none.", "In 14 random cases with no spin in the narrower cells, VASP's r²SCAN+rVV10 gave the saddles' heights over their two ends within 0.008 eV of this program's on average (1.0% of their mean size), and 0.04 eV at worst."], "outcome": "The top is a saddle that was converged on DFT's forces, with a negative curvature along its mode. DFT relaxations from its two sides gave the structures before and after it. Those could stop at 0.05 eV/Å, so either may be a shelf and no true minimum.", "top_above_the_reactants_eV": {"covered": {"rev-vdW-DF2": 0.62, "r²SCAN+rVV10": 0.7, "optB88-vdW": 0.59, "RPBE": 0.66, "range": "0.11 eV, 17% of their mean size (0.11 eV without RPBE)"}, "clean": {"rev-vdW-DF2": 0.64, "r²SCAN+rVV10": 0.68, "optB88-vdW": 0.65, "RPBE": 0.87}}, "top_above_the_free_molecule_eV": {"covered": {"rev-vdW-DF2": -0.44, "r²SCAN+rVV10": -0.59, "optB88-vdW": -0.49, "RPBE": 0.34, "range": "0.93 eV, 200% of their mean size (0.15 eV without RPBE)", "signs": "differ, but only by RPBE's"}, "clean": {"rev-vdW-DF2": -0.47, "r²SCAN+rVV10": -0.67, "optB88-vdW": -0.47, "RPBE": 0.4}}, "top_above_the_products_eV": {"covered": {"rev-vdW-DF2": 1.27, "r²SCAN+rVV10": 1.39, "optB88-vdW": 1.22, "RPBE": 1.24, "range": "0.17 eV, 13% of their mean size (0.17 eV without RPBE)"}, "clean": {"rev-vdW-DF2": 1.24, "r²SCAN+rVV10": 1.34, "optB88-vdW": 1.22, "RPBE": 1.36}}, "reaction_energy_eV": {"covered": {"rev-vdW-DF2": -0.65, "r²SCAN+rVV10": -0.69, "optB88-vdW": -0.62, "RPBE": -0.58, "range": "0.11 eV, 17% of their mean size (0.07 eV without RPBE)", "signs": "agree"}, "clean": {"rev-vdW-DF2": -0.6, "r²SCAN+rVV10": -0.67, "optB88-vdW": -0.57, "RPBE": -0.49}}, "rise_of_the_top_from_the_clean_face_eV": {"rev-vdW-DF2": 0.03, "r²SCAN+rVV10": 0.08, "optB88-vdW": -0.02, "RPBE": -0.06, "range": "0.14 eV, of values near zero (0.10 eV without RPBE)", "signs": "differ, but only by RPBE's"}, "rates": {"about": "By transition-state theory, at kT/h over the highest in free energy of the top and the two sides, with no tunnelling, diffusion or count of equivalent paths. Where two fragments meet, a constant is per site, and is to be multiplied by both coverages. The adsorbate's atoms vibrate harmonically on a rigid slab, with imaginary modes and those under 50 cm⁻¹ raised to that, which understates the entropy of what is loosely bound. They leave out the layer's own vibrations and the entropy of its arrangements.", "°C": [200, 300, 400], "forward": {"rev-vdW-DF2_zero_point_change_to_the_top_eV": -0.05, "rev-vdW-DF2_prefactor_over_the_top_at_300_°C_per_s": "1.5e+12", "log10_rate_constant_per_s": {"rev-vdW-DF2": [6.1, 7.2, 7.9], "r²SCAN+rVV10": [5.2, 6.4, 7.3], "optB88-vdW": [6.3, 7.4, 8.1], "RPBE": [5.6, 6.8, 7.6], "range": [1.1, 1.0, 0.8], "range_without_RPBE": [1.1, 1.0, 0.8]}}, "backward": {"rev-vdW-DF2_zero_point_change_to_the_top_eV": 0.0, "rev-vdW-DF2_prefactor_over_the_top_at_300_°C_per_s": "8.1e+12", "log10_rate_constant_per_s": {"rev-vdW-DF2": [-0.7, 1.7, 3.4], "r²SCAN+rVV10": [-2.0, 0.6, 2.5], "optB88-vdW": [-0.1, 2.2, 3.8], "RPBE": [-0.4, 1.9, 3.6], "range": [1.9, 1.6, 1.3], "range_without_RPBE": [1.9, 1.6, 1.3]}}, "from_the_gas": {"about": "Of an ideal gas that is trapped at every collision, and then either leaves or takes this step, on 15 sites a nm². It assumes a free way to where the path begins, which may be a ready hole in the layer, so the real chance may be orders of magnitude lower.", "collisions_per_site_and_s_at_10_Pa": [12000.0, 11000.0, 10000.0], "log10_chance_per_collision_if_the_way_in_is_free": {"rev-vdW-DF2": [-0.2, -0.6, -1.0], "r²SCAN+rVV10": [0.0, -0.1, -0.2], "optB88-vdW": [-0.1, -0.3, -0.7], "RPBE": [-8.0, -7.3, -6.8], "range": [8.0, 7.2, 6.6], "range_without_RPBE": [0.2, 0.5, 0.8]}}}, "in_rev-vdW-DF2": {"apart": {"HCOOH*": "O to 1 Ir", "CHOH*": "C to 2 Ir", "O*": "O to 2 Ir"}, "along_the_path": {"before": {"eV_against_the_top_on_the_structures_mesh": -0.64, "parting_O1–C2_Å": 1.38, "bonded": "O to 1 Ir; C to 1 Ir"}, "top": {"eV_against_the_top_on_the_structures_mesh": 0.0, "parting_O1–C2_Å": 1.98, "bonded": "O to 1 Ir; C to 1 Ir"}, "after": {"eV_against_the_top_on_the_structures_mesh": -0.65, "parting_O1–C2_Å": 4.11, "bonded": "O to 1 Ir; C to 2 Ir"}}, "at_the_top": {"bonds_to_the_slab_Å": {"O1–Ir(s)": [1.82], "C2–Ir(s)": [2.0]}, "own_bonds_Å": {"C2–H3": 1.1, "C2–O4": 1.33, "O4–H5": 1.0}, "bader_charge_e": -0.57, "bader_charges_e": {"O1": -0.72, "C2": 0.62, "H3": 0.08, "O4": -1.1, "H5": 0.55}, "work_function_eV": {"the_layer_alone": 4.24, "with_it": 4.33}, "wavenumbers_cm-1": "388i 90 100 160 281 356 531 585 690 941 1148 1219 1351 3003 3185", "to_the_nearest_spectators_Å": ["O1–H(l) 3.14", "O4–H(l) 3.27", "O4–H(l) 3.45"], "structure_Å": "O1 0.00 0.00 1.67; C2 0.62 -1.88 1.69; H3 0.03 -2.02 2.60; O4 1.91 -1.75 1.96; H5 2.41 -1.75 1.10; Ir(s) -0.65 0.14 -0.03; Ir(s) -0.09 -2.51 -0.06; H(l) -2.52 1.81 2.09; H(l) 5.14 -1.50 2.43; H(l) 4.51 0.51 2.11"}}, "notes": ["Some of the clean face's values are from a cell of another width."], "doubts": ["The barrier to getting through the layer from the gas has no estimate here, and may be what limits this step."], "run_times": ["a search for a fragment's layers with the learned potential PET-MAD (220 atoms): 7,544 s on 16 vCPUs (AMD EPYC).", "anneals by molecular dynamics, and relaxations with a learned potential, and not DFT (150 atoms): 92 s on one shared H100.", "relaxations with a learned potential, and not DFT (150 atoms): 2 s on one shared H100.", "rev-vdW-DF2 relaxation of a slab in our DFT code, 4 runs (150 atoms): 554 to 1,380 s each on 16 vCPUs (AMD EPYC).", "rev-vdW-DF2 single point on a slab in our DFT code, with a search for lower electronic states, 4 runs (150 to 155 atoms): 77 to 1,122 s each on 16 vCPUs (AMD EPYC, Intel Xeon).", "a search for a fragment's poses with the learned potential PET-MAD (125 atoms): 1,403 s on 16 vCPUs (Intel Xeon).", "a search for a step's saddles with the learned potential PET-MAD, 2 runs (125 to 155 atoms): 1,282 to 1,819 s each on 16 vCPUs (Intel Xeon).", "a search for a fragment's poses among spectators with the learned potential PET-MAD (155 atoms): 557 s on 16 vCPUs (Intel Xeon).", "rev-vdW-DF2 search for a saddle and its ends in our DFT code, with the learned potential PET-MAD choosing the steps (155 atoms): 3,664 s on 16 vCPUs (Intel Xeon).", "r²SCAN+rVV10 single point on a slab in our DFT code, with a search for lower electronic states, 2 runs (150 to 155 atoms): 275 to 680 s each on 16 vCPUs (AMD EPYC, Intel Xeon).", "optB88-vdW single point on a slab in our DFT code, with a search for lower electronic states, 2 runs (150 to 155 atoms): 196 to 316 s each on 16 vCPUs (AMD EPYC, Intel Xeon).", "RPBE single point on a slab in our DFT code, with a search for lower electronic states, 2 runs (150 to 155 atoms): 76 to 160 s each on 16 vCPUs (AMD EPYC, Intel Xeon).", "rev-vdW-DF2 force constants of an adsorbate by finite differences in our DFT code (155 atoms): 2,478 s on 16 vCPUs (Intel Xeon)."]}